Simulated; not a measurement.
{"formula": "Ru2FeSi", "space_group": "Fm-3m", "property": "core-level shift in X-ray photoemission", "of": {"line": "Fe 2p", "reference": "LaFePO, in space group 129"}, "method": {"name": "r²SCAN without spin–orbit coupling, with a core electron lifted to the Fermi level on one atom in a supercell of 32 atoms, and the valence electrons relaxed (ΔSCF). Our own script subtracts the reference crystal's result", "program": "VASP 6.6.1", "known_error": "Our only tests on magnets were ten lines of Fe, Co, Ni, NiO, Co₃Sn₂S₂, CuBi₂O₄ and VN (to which r²SCAN gives moments), of which divalent Cu's lay 1.5 eV below the measured one, and the others from 0.7 below to 0.4 above, while in ionic oxides without moments most lines were about 1 eV too high."}, "notes": ["A positive shift is a higher binding energy than the reference's. The initial-state part is from the level's depth in the ground state, and the screening part is positive where the hole is screened less well than in the reference. Satellites, vibrations and surfaces are left out.", "The level's depth is from the crystal's own cell, and the screening part from two runs of the supercell with the same settings, with the hole and without. There the hole's atom is a species of its own, and the others may have softer PAW files.", "The reference was calculated at its structure as relaxed in r²SCAN.", "The remaining notes are on the crystal's structure and ground state.", "r²SCAN can give a metal moments that are too large, or that the real one lacks, and can choose the wrong order."], "caution": "Some of these results are doubtful; see the notes after them.", "values": {"binding_energy_from_the_fermi_level_eV": 708.07, "binding_energy_shift_eV": 1.27, "initial_state_part_eV": 0.98, "screening_part_eV": 0.29, "counted_from": "the Fermi level", "reference_counted_from": "the Fermi level"}, "structure": {"cell": {"a": 5.872}, "sites": [["Ru", "8c", 0.25, 0.25, 0.25], ["Fe", "4a", 0, 0, 0], ["Si", "4b", 0.5, 0.5, 0.5]], "relaxed_in": "r²SCAN", "starting_structure": "a calculated one from the Materials Project"}, "ground_state": {"method": "r²SCAN", "program": "our DFT code", "energy_above_hull_meV_per_atom": 0, "magnetic_order": "ferromagnetic"}, "notes_on_the_results": {"notes": ["The spins were started in the crystal's ferromagnetic order. The reference, LaFePO, is calculated with no moments allowed, so any shift includes what the moments themselves do. The calculated moment on Fe, if it is real, would split the line into a multiplet. That is left out, since the level is averaged over both spins, so a spectrum's tallest peak may lie elsewhere. The hole changes its atom's valence moment from 3.2 to 1.6 μB. A real line then has satellites, and this is the energy of its best screened part."]}, "run_times": {"this_property": ["VASP, r²SCAN ground state with its core levels, 2 runs: 68 s (4 atoms, 16×16×16 k-mesh, spin-polarised) and 13 min (8 atoms, 648 k-points) on 16 vCPUs.", "VASP, r²SCAN ΔSCF core-level binding energy from a ground state and a core-hole run, 2 runs: 14 min (32 atoms, 4×4×4 k-mesh, spin-polarised) and 51 min (64 atoms, 3×3×3 k-mesh) on 16 vCPUs.", "Together these used 21 vCPU-hours.", "Its runs, timed or not, include those on its reference."]}}